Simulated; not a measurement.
{"formula": "Sr3Fe2RuO9", "space_group": "P4/mmm", "property": "magnetic moments under pressure", "method": {"name": "r²SCAN+U (U = 2.5 eV on Fe), from cells of slightly less and more volume with the shape and atoms relaxed, at 0 K", "program": "dft", "known_error": "In our tests of r²SCAN on three strongly magnetic metals, the net moment's fall with pressure was within 12% of the measured one in two of them, but three times too small in YFe₂, and in 29 crystals whose d ln m/d ln V was 1 or more, another meta-GGA found no magnetic order in half, and typically differed by a factor of two in the rest."}, "notes": ["The remaining notes are on the crystal's structure and ground state.", "r²SCAN+U can choose the wrong magnetic order, or give one to a crystal that really has none."], "caution": "The crystal's structure or ground state is in some doubt; see the notes after the results.", "values": {"log_moment_slope_with_log_volume": 0.2, "hydrostatic_bulk_modulus_GPa": 160}, "structure": {"cell": {"a": 3.858, "c": 12.054}, "sites": [["Sr", "1a", 0, 0, 0], ["Sr", "2g", 0, 0, 0.3191], ["Fe", "2h", 0.5, 0.5, 0.1598], ["Ru", "1d", 0.5, 0.5, 0.5], ["O", "1c", 0.5, 0.5, 0], ["O", "2e", 0, 0.5, 0.5], ["O", "2h", 0.5, 0.5, 0.3403], ["O", "4i", 0, 0.5, 0.1692]], "relaxed_in": "r²SCAN+U (U = 2.5 eV on Fe)", "starting_structure": "a calculated one from the Materials Project"}, "ground_state": {"method": "r²SCAN+U", "program": "dft", "energy_above_hull_meV_per_atom": 37, "magnetic_order": "antiferromagnetic"}, "notes_on_the_results": {"notes": ["With 2% less and more volume (steps of 0.02 in ln V), and the shape and atoms relaxed, in the same magnetic order, the pressure changes by +3.36 and −3.03 GPa, which is a bulk modulus of 160 GPa. Each 1% of volume changes a by 0.27% and c by 0.46%.", "The integral of the spin density's size, which is 0.74 μB per atom, changes by −0.41% when squeezed and by +0.38% when stretched, so d ln m/d ln V is 0.20.", "The remaining notes are on the crystal's structure and ground state.", "Another structure of this formula, one from Alexandria in space group P-3m1, lies 17 meV per atom below the crystal.", "In its magnetic order, a distortion strains the crystal by up to 0.2% and shifts atoms by up to 0.02 Å, which is averaged out in the structure that is given.", "The crystal comes out as a metal with its U, which suits insulators: a U favours moments, and an order of charges or orbitals that would open a gap can be missed.", "The ground state leaves out spin–orbit coupling, which is strong on Ru, and can change or remove the moments, and with them the order and any gap."]}, "run_times": {"this_property": ["r²SCAN+U relaxation in a fixed cell, 6 runs (30 atoms, 264 k-points, spin-polarised): from 43 s (2 steps) to 2.0 min (5 steps) on 16 vCPUs, summing to 8.6 min."]}}